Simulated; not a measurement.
{"formula": "CaZn2(OH)6·2H2O", "space_group": "P2_1/c", "property": "orbital make-up of the electronic states", "method": {"name": "r²SCAN, with Löwdin's projections of the states", "program": "our DFT code", "known_error": "In our tests on 61 crystals, our DFT code and VASP agreed within 0.05 eV on a centre and 1 point on a share nine times in ten, but another choice of orbitals often changes a share by 10 to 60% of itself, and typically moves a centre by 0.1 eV, or by 0.3 for an early metal's d and 0.7 for a metal's p."}, "notes": ["Our DFT code projects the states on free atoms' orbitals, made orthogonal by Löwdin's method, and our own script averages over energy, so counts and shares are approximate.", "A shell's centre is the mean energy of the middle 80% of its filled states, over all its element's atoms, and its marks are the means around their 10% and 90% points. Its count includes its share of the bonds, so a formally empty shell has one too.", "What a shell has below the lowest energy that is counted, as in the 2s bands of N, O and F, is left out, so its count can be short.", "In our tests against measurement (in arXiv:1505.05245 and arXiv:2007.11150), r²SCAN put the d states of Zn and Cd 1.6 to 3.2 eV too high.", "Energies are from the valence-band top, and states are counted down to −12 eV, or −17 for Zn 3d. A shell may have gaps between its marks, so its centre is a mean and needn't be a level. Weight in a distant band can pull a mark far out, and the centre too.", "The shares of the highest filled and the lowest empty state are means over any states that are degenerate with them. Those within 0.3 eV can differ, since a flatter band nearby can outweigh that state.", "The empty d shell of Ca is projected on for the shares, and not for the counts.", "The d shell of Ca is wide enough to take in part of the neighbours' states, so its weight in the filled states can be too high.", "The remaining notes are on the crystal's structure and ground state.", "The gap in r²SCAN is typically 20 to 30% too narrow, by our tests."], "caution": "Some of these results are doubtful; see the notes after them.", "values": {"filled_shells": {"Zn 3d": {"electrons_per_atom": 9.9, "centre_eV": -3.59, "lower_mark_eV": -4.9, "upper_mark_eV": -1.3}, "O 2p": {"electrons_per_atom": 5.2, "centre_eV": -2.69, "lower_mark_eV": -6.2, "upper_mark_eV": -0.4}, "H 1s": {"electrons_per_atom": 0.3, "centre_eV": -5.84, "lower_mark_eV": -7.2, "upper_mark_eV": -3.3}}, "shares_within_0.3_eV_of_the_valence_band_top_percent": {"O 2p": 81, "Zn 3d": 16, "Ca 3d": 1, "the rest": 2}, "shares_within_0.3_eV_of_the_conduction_band_bottom_percent": {"H 1s": 22, "O 2p": 6, "the rest": 72}, "shares_of_the_highest_filled_state_percent": {"O 2p": 84, "Zn 3d": 15, "the rest": 1}, "shares_of_the_lowest_empty_state_percent": {"H 1s": 22, "O 2p": 3, "the rest": 75}}, "structure": {"cell": {"a": 6.357, "b": 10.862, "c": 5.749, "beta": 103.16}, "sites": [["Ca", "2a", 0, 0, 0], ["Zn", "4e", 0.4646, 0.1673, 0.8384], ["O", "4e", 0.0356, 0.6568, 0.2262], ["O", "4e", 0.1589, 0.1288, 0.7637], ["O", "4e", 0.3446, 0.542, 0.7463], ["O", "4e", 0.4649, 0.6786, 0.3066], ["H", "4e", 0.0331, 0.2398, 0.2732], ["H", "4e", 0.101, 0.1218, 0.5921], ["H", "4e", 0.1927, 0.6697, 0.2417], ["H", "4e", 0.3344, 0.5547, 0.9093], ["H", "4e", 0.4646, 0.1034, 0.2353]], "relaxed_in": "r²SCAN", "starting_structure": "a calculated one from the Materials Project"}, "ground_state": {"method": "r²SCAN", "program": "our DFT code", "energy_above_hull_meV_per_atom": 0, "magnetic_order": "none"}, "notes_on_the_results": {"notes": ["The rest of the states lies in shells that aren't named, such as most elements' outer s, or in no orbital, as between the atoms. At the conduction-band bottom it is so large that the named shells are a poor description. Most metals' empty p shells aren't projected on, so their neighbours' counts and shares take in part of that weight.", "The remaining notes are on the crystal's structure and ground state.", "Learned potentials relaxed some other structures of this formula and put them higher, and DFT didn't calculate them, so one may still be lower."]}, "run_times": {"this_property": ["Our DFT code, r²SCAN single point with density of states, 2 runs (42 atoms, 60 k-points, 450-point k-mesh for the density of states): 45 to 58 s each on 16 vCPUs (AMD EPYC).", "Of these, the runs added for the analysis of the shells (methods run: r²SCAN) used 15 vCPU-minutes.", "Of these, the runs added for the analysis of the band edges (methods run: r²SCAN) used 12 vCPU-minutes.", "A calculation may also rest on runs that weren't added for it."]}}